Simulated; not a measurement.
{"formula": "NaAgZnF4", "space_group": "Imma", "property": "point defect", "of": {"defect": "interstitial Zn"}, "method": {"name": "HSE06 supercell at one k-point, with the atoms held where r²SCAN left them after a search in PBEsol, and corrected for its size", "program": "VASP 6.6.1, with our DFT code for the band gap and the permittivities, and pydefect 0.10.1 for the correction"}, "notes": ["Charges from +2 to 0 were calculated, in a supercell of 84 atoms whose images lie 11.3 Å apart. There, at one mean-value k-point, away from Γ, VASP relaxed seven defect structures with PBEsol, and then, with r²SCAN, the best at each charge that the defect held. A relaxation stops, often at its first step in the second functional, once it is predicted to gain under 4 meV more in the first or 8 meV in the second, and that gain is counted. One that runs out of steps may have up to 50 meV left. The size correction (after Kumagai and Oba) uses a static permittivity of 5.4 to 6.9 by axis.", "Each charge's spin was chosen at a k-point that splits degenerate levels, and in PBEsol unless another came close there, so a higher one may be the true one. Only its likeliest places were calculated, so a lower one may have been missed. Only the nearest neighbours are listed, so longer bonds may be left out.", "The remaining notes are on the crystal's structure and ground state.", "r²SCAN puts Cu's and Ag's filled d levels too high, so such a compound's gap is typically 1 to 2 eV too narrow, and can close."], "caution": "Some of these results are doubtful; see the notes after them.", "values": {"host_band_gap_eV": 3.78, "stable_charges": [2, 1, 0], "further_charges_may_be_stable": true, "transition_levels": [{"charges": "+2/+1", "above_valence_band_eV": 2.99, "below_conduction_band_eV": 0.79}, {"charges": "+1/0", "above_valence_band_eV": 3.0, "below_conduction_band_eV": 0.78}]}, "structure": {"cell": {"a": 6.292, "b": 6.698, "c": 9.392}, "sites": [["Na", "4a", 0, 0, 0], ["Ag", "4e", 0, 0.25, 0.6296], ["Zn", "4c", 0.25, 0.25, 0.25], ["F", "8h", 0, 0.0468, 0.244], ["F", "8i", 0.2338, 0.25, 0.0404]], "relaxed_in": "r²SCAN", "starting_structure": "a calculated one from the Alexandria database"}, "ground_state": {"method": "r²SCAN", "program": "our DFT code", "energy_above_hull_meV_per_atom": 48, "magnetic_order": "none"}, "notes_on_the_results": {"notes": ["VASP then ran HSE06 on three of the defect's structures and on the perfect cell, with the atoms held. Those are the states that were stable in r²SCAN or might become so, and the hybrid hasn't tested any other charge. The valence-band top is the perfect cell's highest level, moved by r²SCAN's step from its k-point to the true top, and the gap of 3.8 eV is HSE06's by our DFT code.", "As the Fermi level rises through the gap, the defect's charge goes from +2 to +1, then 0. (+2/+1) lies 2.99 eV above the valence-band top and 0.79 eV below the conduction-band bottom. (+1/0) lies 3.00 eV above the valence-band top and 0.78 eV below the conduction-band bottom. No negative state was found to be stable in the gap.", "Counting from the valence-band top, the study from r²SCAN's energies, in the same gap, has (+2/+1) at 2.29 eV; (+1/0) unsettled at 3.34 eV. That study's energy at a charge of +1 isn't plain r²SCAN's, whose self-interaction tends to spread a carrier. The trapped electron's energy is taken from its orbital, as calculated in the same structure without that carrier. Not all of that study's levels are settled.", "At a charge of +2, it has 6 F at 1.99 to 2.14 Å, and 2 Ag atoms have moved 1.3 to 1.4 Å away from it. At a charge of +1, with one unpaired electron and 53% of the atoms' spin on two Ag, it has 6 F at 2.00 to 2.19 Å, and 2 Ag atoms have moved 1.3 to 1.4 Å away from it. At a charge of 0, it has 3 F at 2.01 to 2.33 Å and 1 Ag at 2.37 Å, and one Ag atom has moved 1.3 Å towards it.", "With self-interaction taken out, the study in r²SCAN traps an electron 1.48 eV from the conduction-band bottom, at a charge of +1. Methods can differ by half an eV or more on such a carrier, even on one structure.", "No run was made at a negative charge, since the search stops where PBEsol shows no level of the defect's own for more electrons, so such a state isn't ruled out.", "The charge +1 is stable by only 0.01 eV, which is within this method's error, so it may not be stable at all. HSE06 often makes so wide a gap too narrow, by a few tenths of an eV or, in the widest, by over 2 eV, so levels may lie further from one edge or both than is given, and one just inside the true gap may be missed."], "on_the_method": {"known_error": "This sort of defect wasn't checked systematically, but donors' levels deeper than 0.1 eV were 0.3 eV from measured ones on average, and anion vacancies' 0.5 eV."}}, "run_times": {"this_property": ["Our DFT code, r²SCAN single point (14 atoms, 48 k-points): 10 s on 4 vCPUs (Intel Xeon).", "Our DFT code, HSE06 single point with band energies (14 atoms, 48 k-points, bands at 1 k-point): 52 s on 16 vCPUs (Intel Xeon).", "Our DFT code, r²SCAN single point with band energies (14 atoms, 5×5×5 k-mesh, bands at 4 k-points): 16 s on 4 vCPUs (Intel Xeon).", "Our DFT code, r²SCAN DFPT Γ-point phonons, permittivity and Born charges with their ground state (14 atoms, 72 k-points, further k-points of its own for the field's response): 79 s on 16 vCPUs (Intel Xeon).", "pydefect, finite-size charge corrections, 16 runs: 2 to 4 s each on 4 vCPUs, summing to 37 s.", "Its runs, timed or not, include those on the perfect crystal, and the semilocal search for the defect's structures."]}}